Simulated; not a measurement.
{"formula": "HfZrIr4Zn2", "space_group": "P4/mmm", "property": "optical response and colour of a metal", "method": {"name": "r²SCAN", "program": "dft", "known_error": "In our tests on 21 metals, its reflectance near 633 nm missed the measured one by 4 percentage points in the median, but by 19 to 28 in copper, TiN and AuAl₂, and in an earlier test by 38 in VN."}, "notes": ["The spectrum is that of independent particles, without local fields or spin–orbit coupling. The free electrons' damping isn't calculated, but taken as 0.1 eV. The transitions between bands are smeared by 0.1 eV, and their lifetimes, which would smooth peaks and dips, are left out.", "A reflectance is a flat surface's at normal incidence, and the colour is that of its mirror reflection in daylight. They and ε are means over polarisations. The film is free-standing and has that mean ε, and the sunlight is AM1.5G. The sphere is far smaller than the wavelength, and a value for a range is a mean over photon energy. The dip is the lowest clear local minimum from 390 to 750 nm, and its place is only rough.", "The lowest plasmon is taken as the first energy at which ε₁ rises through zero with an ε₂ under 2, or under 5 if that zero is sharp. The strongest peak of energy loss can lie far higher. Over 8 eV ε₁ often grazes zero, so the plasmon can be many eV wide, and another zero could have counted. Its energy hasn't been tested against measurement."], "values": {"unscreened_plasma_energy_of_free_electrons_eV": 2.25, "polarisation_of_plasmon_and_onset": "none, as they are those of the mean ε", "lowest_plasmon_eV": 15.01, "interband_onset_eV": null, "reflectance_percent": {"450 nm": 42, "550 nm": 51, "633 nm": 64, "650 nm": 64}, "permittivity_at_633_nm": {"ε1": -8.1, "ε2": 25}, "dip_in_reflectance": {"wavelength_nm": 490, "reflectance_percent": 35}, "interband_ε2": {"0.5 eV": 53, "0.75 eV": 46, "1 eV": 44, "1.25 eV": 41, "1.5 eV": 40, "2 eV": 22, "3 eV": 17, "5 eV": 13}, "plasmonic_quality_−ε1/ε2_at_633_nm": 0.33, "colour_CIELAB": {"L*": 77, "a*": 11, "b*": 12, "C*": 16}, "sunlight_absorbed_by_an_opaque_piece_percent": 43, "daylight_through_a_10_nm_film_percent": 31, "width_of_hyperbolic_range_eV": 0.0, "absorption_of_a_small_sphere_in_water_um2_per_um3": {"400 to 700 nm": 13, "700 to 1350 nm": 3.2}, "mean_interband_ε2_from_800_to_2500_nm": 44}, "structure": {"cell": {"a": 4.445, "c": 6.285}, "sites": [["Hf", "1a", 0, 0, 0], ["Zr", "1d", 0.5, 0.5, 0.5], ["Ir", "4i", 0, 0.5, 0.2481], ["Zn", "1b", 0, 0, 0.5], ["Zn", "1c", 0.5, 0.5, 0]], "relaxed_in": "r²SCAN", "starting_structure": "a calculated one from the Open Quantum Materials Database"}, "ground_state": {"method": "r²SCAN", "program": "dft", "energy_above_hull_meV_per_atom": 0, "magnetic_order": "none"}, "notes_on_the_results": {"notes": ["The mean ε₁ first rises through zero at 0.21 eV, but with an ε₂ of 80 that is too damped to count as a plasmon. The lowest zero that is sharp, or has little loss, is the plasmon at 15.01 eV.", "Up to 8 eV, the mean ε₂ of the transitions between bands has local peaks of 54 at 0.5 eV and 19 at 4.0 eV. It is already over 1 at 0.3 eV, the lowest energy that is looked at, so no onset is given. A clear window, in which it stays under 1 just above the plasmon, is looked for only where the plasmon lies under 5 eV.", "Between 0.5 and 5 eV, a small sphere of it in water absorbs with its most prominent peak at 2.34 eV, where its cross-section for each volume is 22 μm² per μm³ and ε is −0.54 + 11i for the polarisation that absorbs most. By 5 eV that cross-section has risen further, to 39. The sphere's plasmon needs ε₁ near −3.5 and a small ε₂.", "From 4.43 eV to 4.66 eV, ε₁ is negative for one polarisation and positive for another, and that is the widest of several such stretches. But to count as hyperbolic it has to be larger in size than ε₂ in both, and no such range is 0.05 eV wide. Within that stretch it comes nearest at 4.59 eV, where ε is 0.78 + 15i across c and −0.73 + 15i along c."]}, "run_times": {"this_property": ["r²SCAN single point with independent-particle optics (8 atoms, 490 k-points, 245-point k-mesh for the optics, 135 bands, k·p interpolation between the k-points): 80 s on 4 vCPUs (AMD EPYC)."]}}